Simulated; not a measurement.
{"formula": "CuRh2O4", "space_group": "I4_1/amd", "property": "vacancy", "of": {"defect": "Rh vacancy", "charge": 0}, "method": {"name": "r²SCAN supercell, relaxed in a fixed cell", "program": "dft", "known_error": "In 25 pure metals the vacancy's energy was 0.3 eV from the measured one on average and up to 1.1 eV off; no alloy or metallic compound was checked, and of magnetic compounds only two oxides, whose O vacancies were 0.3 and 0.9 eV too high."}, "notes": ["It is in a ferromagnetic supercell of 84 atoms that repeats every 10.1 Å.", "In the compound the chemical potential of Rh is at most its element's, and wherever it is lower, the vacancy costs less by as much.", "The remaining notes are on the crystal's structure and ground state.", "A real form can lie above another if it is made at high pressure or temperature. DFT can also misrank two forms, as r²SCAN puts rutile above anatase, and hcp Co above bcc.", "r²SCAN binds monovalent Cu in oxides too weakly against divalent Cu and the metal, by about 0.1 eV for each Cu atom in our test against measurement. So it makes Cu₂O unstable against CuO and Cu, though the real one is stable.", "Without a U, r²SCAN can turn an insulating oxide or halide with moments into a metal.", "r²SCAN can give a metal moments that are too large, or that the real one lacks, and can choose the wrong order."], "caution": "The crystal's structure or ground state is in some doubt; see the notes after the results.", "values": {"formation_energy_with_its_atom_put_in_its_element_eV": 1.9, "the_same_with_no_atom_moved_eV": 3.33, "element_as": "fcc Rh (space group Fm-3m)", "change_of_net_moment_muB": -0.4}, "structure": {"origin_choice": 2, "cell": {"a": 6.155, "c": 8.045}, "sites": [["Cu", "4a", 0, 0.75, 0.125], ["Rh", "8d", 0, 0, 0.5], ["O", "16h", 0, 0.0326, 0.2473]], "relaxed_in": "r²SCAN", "starting_structure": "a calculated one from the Materials Project"}, "ground_state": {"method": "r²SCAN", "program": "dft", "energy_above_hull_meV_per_atom": 19, "magnetic_order": "ferromagnetic"}, "notes_on_the_results": {"notes": ["Relaxing moves the nearest atoms: 6 O by 0.17 Å outwards on average.", "A learned potential (PET-OMat) gave DFT its first guess, and found no other low minimum by pushing the atoms around this vacancy.", "The remaining notes are on the crystal's structure and ground state.", "The crystal's relaxation began in space group Fd-3m with 14 atoms in the primitive cell, and didn't keep that symmetry.", "The crystal lies 19 meV per atom above another structure of this formula, one built by analogy with a form of NaRh₂O₄, in space group Pnma."]}, "run_times": {"this_property": ["The learned potential PET-OMat, relaxations of a supercell with a vacancy (83 atoms, 1 defect position): 55 s on 16 vCPUs (Intel Xeon).", "r²SCAN relaxation in a fixed cell, 2 runs (3×3×3 k-mesh, spin-polarised, 5 steps): 2.1 min (84 atoms) and 2.2 min (83 atoms) on 16 vCPUs (Intel Xeon).", "r²SCAN single point, 3 runs (spin-polarised): from 21 s (14 atoms, 1,152 k-points) to 11 min (83 atoms, 192 k-points) on 16 vCPUs, summing to 12 min.", "r²SCAN single point (14 atoms, 162 k-points, spin-polarised): 45 s on 4 vCPUs (Intel Xeon).", "Together these used 4.7 vCPU-hours.", "Its runs, timed or not, include those on the perfect crystal, but not any shared ones behind its element's energy."]}}